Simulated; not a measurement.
{"formula": "SbSCl", "space_group": "Pnma", "property": "effective masses", "method": {"name": "r²SCAN+rVV10 without spin–orbit coupling or phonons, as the bare bands' conductivity masses, averaged over each edge's carriers at 300 K", "program": "The DFT code and BoltzTraP2 26.3.1", "known_error": "In our tests against HSE06 with spin–orbit coupling, r²SCAN's mean masses were 8% off for the electrons of 12 semiconductors and 13% off for the holes of nine, which were mostly too light."}, "notes": ["A carrier's mass is the harmonic mean over directions.", "The distance to the next band is the least at one k-point, among the states within 0.1 eV of the edge.", "Spin–orbit coupling on its heavy atoms can change the masses markedly.", "Coordinates of k are in the reciprocal axes of the conventional cell.", "The remaining notes are on the crystal's structure and ground state.", "The gap in r²SCAN+rVV10 is typically 20 to 30% too narrow, by our tests.", "With spin–orbit coupling a gap in r²SCAN+rVV10 is usually too narrow, so it needn't be nearer the real one than the gap without."], "values": {"electron_mass_mₑ": 0.65, "electron_masses_by_direction_mₑ": {"along b": 0.3, "along c": 1.6, "along a": 1.7}, "electron_density_of_states_mass_mₑ": 1.3, "effective_density_of_conduction_states_at_300_K_per_cm3": 3.8e+19, "conduction_bottom_at": "Γ", "distance_to_the_next_conduction_band_eV": 0.18, "hole_mass_mₑ": 0.83, "hole_masses_by_direction_mₑ": {"along c": 0.55, "along b": 0.94, "along a": 1.3}, "hole_density_of_states_mass_mₑ": 1.3, "effective_density_of_valence_states_at_300_K_per_cm3": 3.7e+19, "valence_top_at": "near k = (0, 0.19, 0)", "distance_to_the_next_valence_band_eV": 0.39}, "structure": {"cell": {"a": 7.954, "b": 3.877, "c": 9.83}, "sites": [["Sb", "4c", 0.1206, 0.25, 0.1356], ["S", "4c", 0.3284, 0.25, 0.4563], ["Cl", "4c", 0.0195, 0.25, 0.6929]], "relaxed_in": "r²SCAN+rVV10", "starting_structure": "a calculated one from the Open Quantum Materials Database"}, "ground_state": {"method": "r²SCAN+rVV10", "program": "dft", "energy_above_hull_meV_per_atom": 0, "magnetic_order": "none"}, "run_times": {"this_property": ["r²SCAN+rVV10 single point with band energies, 6 runs (12 atoms, 36 k-points): from 6 s (bands at 40 k-points) to 17 s (bands at 320 k-points) on 16 vCPUs (AMD EPYC), summing to 71 s.", "r²SCAN+rVV10 single point with band energies (12 atoms, 36 k-points, bands at 1 k-point): 7 s on 4 vCPUs (AMD EPYC).", "BoltzTraP2, band interpolation and Boltzmann transport (12 atoms, 4 bands, 710 irreducible k-points): 19 s on 4 vCPUs (AMD EPYC).", "Together these used 21 vCPU-minutes."]}}